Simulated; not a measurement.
{"formula": "La4Ir2Ag", "space_group": "R-3m", "property": "Bader charges", "method": {"name": "r²SCAN+rVV10, with Bader's analysis of the density", "program": "our DFT code", "known_error": "In our tests on over 100 crystals, our DFT code's and VASP's mean charges of an element differed by 0.01 e in the median, and by about 0.3 e at most, in perchlorates, where our DFT code's match a calculation with all the electrons."}, "notes": ["Sites are numbered by element in the order of the structure's list, and are given only where an element's atoms differ by 0.05 e or more.", "A Bader charge is not an oxidation state: in a salt it's usually smaller, and in an alloy it also counts how the atoms share the space.", "Our own script averages the atoms' charges, and gives any maximum of the density on a bond between two like atoms of a non-metal or metalloid to those atoms.", "Electrons between the atoms, as in an electride, count as an atom's unless the density has a maximum there.", "The values leave out spin–orbit coupling."], "caution": "The crystal's structure or ground state is in some doubt; see the notes after the results.", "structure": {"cell": {"a": 4.232, "c": 41.587}, "sites": [["La", "6c", 0, 0, 0.1236], ["La", "6c", 0, 0, 0.2825], ["Ir", "6c", 0, 0, 0.4217], ["Ag", "3a", 0, 0, 0]], "relaxed_in": "r²SCAN+rVV10", "starting_structure": "a calculated one from the Alexandria database"}, "values": {"mean_charges_e": {"La": 1.21, "Ir": -1.93, "Ag": -0.98}, "charges_of_unlike_sites_e": {"La1": 1.02, "La2": 1.4}, "mean_basin_volumes_Å3": {"La": 28.4, "Ir": 33.5, "Ag": 34.2}}, "ground_state": {"method": "r²SCAN+rVV10", "program": "our DFT code", "energy_above_hull_meV_per_atom": 67, "magnetic_order": "none"}, "notes_on_the_results": {"notes": ["The remaining notes are on the crystal's structure and ground state.", "Another structure of this formula, one built by analogy with a form of La₄Ir₂Tl, in space group Pnma, lies 57 meV per atom below the crystal."]}, "run_times": {"this_property": ["Our DFT code, r²SCAN+rVV10 single point with Bader charges (7 atoms, 432 k-points): 30 s on 4 vCPUs (Intel Xeon)."]}}